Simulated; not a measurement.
{"formula": "TbFe3(BO3)4", "space_group": "P3_121", "property": "Bader charges", "method": {"name": "r²SCAN+U (U = 2.5 eV on Fe), with Bader's analysis of the density", "program": "our DFT code", "known_error": "In our tests on ten compounds of lanthanides with 4f in the core, our DFT code's charge on the lanthanide was 0.03 to 0.08 e higher than VASP's, and no other element's differed by more."}, "notes": ["A Bader charge is not an oxidation state: in a salt it's usually smaller, and in an alloy it also counts how the atoms share the space.", "Our own script averages the atoms' charges, and gives any maximum of the density on a bond between two like atoms of a non-metal or metalloid to those atoms.", "The remaining notes are on the crystal's structure and ground state.", "Tb is calculated as trivalent, with its 4f electrons held in the core, so their moment and levels are left out. Its PAW file is pslibrary's, regenerated with an added f projector that was set by agreement with VASP.", "Tb's filled 4f level can really lie above the anions' bands, and narrow the gap greatly.", "In our tests on oxides, the gap in r²SCAN with a U missed measured ones by 0.5 eV on average, and was about as often too wide as too narrow.", "r²SCAN+U can choose the wrong magnetic order, or give one to a crystal that really has none."], "structure": {"cell": {"a": 9.535, "c": 7.578}, "sites": [["Tb", "3a", 0.3352, 0, "1/3"], ["Fe", "3a", 0.8835, 0, "1/3"], ["Fe", "6c", 0.2107, 0.663, 0.9869], ["B", "3b", 0.3317, 0, "5/6"], ["B", "3b", 0.7784, 0, "5/6"], ["B", "6c", 0.127, 0.6775, 0.4829], ["O", "3b", 0.1877, 0, "5/6"], ["O", "3b", 0.9221, 0, "5/6"], ["O", "6c", 0.0053, 0.5313, 0.8534], ["O", "6c", 0.1224, 0.8171, 0.5113], ["O", "6c", 0.1452, 0.4747, 0.1562], ["O", "6c", 0.1471, 0.7852, 0.1467], ["O", "6c", 0.2793, 0.699, 0.4544]], "relaxed_in": "r²SCAN+U (U = 2.5 eV on Fe)", "starting_structure": "a calculated one from the Materials Project"}, "values": {"mean_charges_e": {"Tb": 2.29, "Fe": 2.02, "B": 2.42, "O": -1.5}, "mean_basin_volumes_Å3": {"Tb": 13.9, "Fe": 7.6, "B": 1.5, "O": 13.0}}, "ground_state": {"method": "r²SCAN+U", "program": "our DFT code", "energy_above_hull_meV_per_atom": 18, "magnetic_order_without_4f_moments": "antiferromagnetic"}, "run_times": {"this_property": ["Our DFT code, r²SCAN+U single point with Bader charges (120 atoms, 36 k-points, spin-polarised): 4.1 min on 16 vCPUs (Intel Xeon)."]}}